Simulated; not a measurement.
{"property": "capture of carriers at a defect's level", "host": "Hf₀.₅Zr₀.₅O₂ in hafnia's polar orthorhombic form, with Hf and Zr in alternate (001) planes", "formula": "HfZrO4", "space_group": "Pc", "defect": "Sc on a site of Hf next to a vacancy of O", "symbol": "Sc_Hf–v_O", "level": "(0/-1)", "lies_on": "site 2 of O's 4 kinds (2 Hf and 1 Zr at a mean 2.11 Å in the crystal)", "method": "Every value is calculated by DFT, and not measured, in our plane-wave PAW DFT code. Each is under its method's name: the screened hybrid HSE06; DD-r²SCAN, which is r²SCAN with a share of 1/ε∞ = 0.205 of unscreened exact exchange; the middle-range hybrid HISS; or plain r²SCAN, whose gap is too narrow. The cell has 144 sites, on r²SCAN's lattice, with one mean-value k-point and smooth cutoffs centred on 510 eV (HSE06 and HISS) and 540 eV (DD-r²SCAN and r²SCAN). Each charge's start came from a search of many sites, shapes and spins in r²SCAN and HSE06, on an earlier build. HSE06 relaxed those starts. To find two states that a downhill path joins, one charge's structure is then given the other charge and relaxed. Each method relaxed both states at those spins, and followed each along the line through the minima, with closed shells kept unpolarised. Lower electronic states were searched for at both minima's structures, and not at the other points. The points take a looser SCF tolerance than the default, which moved a test's energy by under 0.2 meV. Where the carrier leaves its orbital on the defect, the difference of the two curves is extended as a straight line. Levels have Kumagai and Oba's correction (Phys. Rev. B 89, 195205), and count from that method's own band edges. The ions beyond the cell are added, as a second vibration that a point charge displaces, to the relaxation energies, Huang–Rhys factors, light, barriers and cross-sections. Cross-sections follow Alkauskas, Yan and Van de Walle (Phys. Rev. B 90, 075202), on each method's anharmonic curves. All take HSE06's electron–phonon coupling with the bands within 26 meV of the edge, uncorrected for the cell's charge, and a point charge's Sommerfeld factor at HSE06's harmonic mean mass. That analysis is by our own code. There is no spin–orbit coupling, dispersion term, vibrational entropy or narrowing of the gap by vibrations.", "lab_check": {"result": "This kind missed most of the marks that were set before it was compared with measurements. Only its levels passed. The figures are HSE06's, mostly for Si, Ge and GaN, and no gate oxide or silicon nitride was checked.", "levels": "Passed in HSE06 and DD-r²SCAN, and missed in the other two. 55 of 57 were found, and missed by 0.13 eV on average (10% of the gap), and by up to 0.67. DD-r²SCAN's missed by 0.13, HISS's by 0.18 and r²SCAN's by 0.28. Differences within a host missed by 0.14 eV, which is 90% of their mean size, though those over 0.2 eV had the right sign in 93% of pairs. The only three in oxides (Ga₂O₃ and ZnO) were all about 0.4 eV too shallow (34 to 71% of their depth). HSE06's gaps of GaN and AlN are 8% too narrow, and the other hybrids' 5 to 16% too wide. Oxides' gaps may be further off.", "relaxation_energies": "Missed. 20 were too large by 0.17 eV on average (53% of the measured mean), as an offset and not a factor, and the other hybrids' were larger still. In GaN about 0.07 eV of that comes from how the measured ones are defined. Changes within a host were good to 28%, and those over 0.1 eV had the right sign in 96% of pairs. Ten phonon energies were 37% too low, largely as they leave out the ions beyond the cell.", "light": "Missed. All 16 energies were too low, by 0.45 eV on average (17%; DD-r²SCAN's missed by 12% and HISS's by 11%) and by up to 1.3 in ZnO, though changes over 0.2 eV within a host all had the right sign. Ten widths in GaN were within 11% on average, but their order was unreliable.", "cross_sections": "Missed badly. 30 of 44 got a value. The 16 that release under three times their relaxation energy were off by a median factor of 10, and by up to 10⁵. The other 14 were off by a median factor of about 6,000, and by up to 10¹⁰ or more, nearly all too low, as were all 7 at attractive centres.", "barriers": "Missed. The cross-sections' own had a value for only 11, which missed by 0.02 eV on average, or as much as their size. Of the 16 classical barriers on the curves, 8 were under 0.1 eV, and the rest were 0.12 to 2.3 eV. So a high barrier or a small cross-section here doesn't show that the real capture is slow."}, "known_error": "A random sample, of 69 levels of 25 defects, was repeated in HSE06 in a cell about twice as large, at one k-point. In gaps over 2 eV the levels moved by 0.3% of the gap on average, the relaxation energies by 1.5% of their mean and the barriers by 5% of theirs. In narrower gaps those were 1.3%, 7% and 27%, the last mostly in a few cases. Cross-sections typically moved under twofold, but at worst by over 10⁵ (in Ge). By the later, fuller set of those repeats, about one in nine distances between the minima, and one in seven Huang–Rhys factors, moved by 10% or more. Searching 26 crossings in all coordinates changed their barriers by about 20% of their mean, and lowered 5 by over 0.1 eV. In a small cell, VASP's HSE06 repeated 172 sums of the two relaxation energies to 0.3% of their mean in the wider gaps, and to 0.5% in the narrower. In one more it ended in another electronic state, and was 55% higher. A barrier that rests on an extended curve is rough. Searching 61 defects again, with three times the random moves, found a lower state at 7 of their 183 stable charges (4%).", "definitions": "Q is the mass-weighted distance along the straight line from the higher charge's minimum (x = 0) to the lower's (x = 1). A charge's relaxation energy is its energy at the other's structure above its own minimum. Its phonon energy is from the cell's curvature along Q about that minimum, and its Huang–Rhys factor counts the phonons in its relaxation. A barrier on the curves is the least classical energy at which the two states meet, with the carrier at its band's edge. Tunnelling or a crossing off the line can make a real activation energy far lower, and a repulsive centre's field adds to it. Marcus's is (released − λ)²/4λ, for the mean relaxation energy λ, where the two are within twofold. A capture is inverted if it releases more than the final charge's relaxation energy. Light's energies are vertical ones, between the level and that band's edge. They're given where they lie in the gap and both charges keep the carrier on the defect, and don't show that it glows. A width is at half height, for a Gaussian. It takes one vibration along the line for all those in the cell, and so is narrower than they would give wherever soft and stiff ones both take part. A cross-section is for direct capture by many phonons alone, into one final structure, and is the coefficient over √(3kT/m), with the density-of-states mass. It leaves out capture through excited or hydrogen-like states, other vibrations, Auger capture and light, so a real one can be far larger. The carrier is taken to be in its band, though many oxides trap holes by themselves. A host's atom between the sites, with an empty site beside it, has sometimes just swung aside by about 1 Å, with its bonds whole. A small v is a vacancy.", "notes_with_values_in_HSE06_unless_they_name_another_method": ["In this host HSE06 traps a hole with no defect, about 0.35 eV from its band's edge. So a defect binds one only by as much as its level is deeper than that.", "Some of these results are doubtful; see the notes after them."], "band_gap_eV": {"HSE06": 5.62, "DD-r²SCAN": 6.33, "HISS": 6.49, "r²SCAN": 4.47}, "level_above_valence_band_eV": {"HSE06": 4.47, "DD-r²SCAN": 4.9, "HISS": 5.16, "r²SCAN": 3.69}, "distance_between_the_minima_u½Å": {"HSE06": 2.34, "DD-r²SCAN": 2.33, "HISS": 2.39, "r²SCAN": 2.17}, "longest_move_of_an_atom_Å": {"HSE06": 0.12, "DD-r²SCAN": 0.12, "HISS": 0.13, "r²SCAN": 0.11}, "part_of_each_relaxation_energy_from_ions_beyond_the_cell_eV": 0.29, "states": [{"charge": 0, "net_spin_μB": 1, "structure_in_HSE06": "One Sc lies on a 7-fold site of Hf, with 6 O at 2.11 to 2.29 Å. A 3-fold site of O is empty, 2.17 Å from the Sc.", "relaxation_energy_eV": {"HSE06": 0.92, "DD-r²SCAN": 0.94, "HISS": 1.0, "r²SCAN": 0.82}, "phonon_energy_meV": {"HSE06": 31, "DD-r²SCAN": 32, "HISS": 32, "r²SCAN": 31}, "Huang_Rhys_factor": {"HSE06": 24.0, "DD-r²SCAN": 24.0, "HISS": 25.0, "r²SCAN": 21.0}}, {"charge": -1, "net_spin_μB": 0, "structure_in_HSE06": "One Sc lies on a 7-fold site of Hf, with 6 O at 2.13 to 2.30 Å. A 3-fold site of O is empty, 2.05 Å from the Sc.", "relaxation_energy_eV": {"HSE06": 0.83, "DD-r²SCAN": 0.85, "HISS": 0.91, "r²SCAN": 0.73}, "phonon_energy_meV": {"HSE06": 30, "DD-r²SCAN": 30, "HISS": 31, "r²SCAN": 29}, "Huang_Rhys_factor": {"HSE06": 22.0, "DD-r²SCAN": 22.0, "HISS": 24.0, "r²SCAN": 19.0}}], "electron_capture": {"reaction": "Sc_Hf–v_O(0) + e⁻ → Sc_Hf–v_O(-1)", "centre": "neutral", "energy_released_eV": {"HSE06": 1.15, "DD-r²SCAN": 1.43, "HISS": 1.34, "r²SCAN": 0.78}, "barrier_on_the_curves_eV": {"HSE06": 0.04, "HISS": 0.06, "r²SCAN": 0.0}, "Marcus's_barrier_eV": {"HSE06": 0.02, "DD-r²SCAN": 0.08, "HISS": 0.04, "r²SCAN": 0.0}, "emitted_light_eV": {"HSE06": 0.31, "DD-r²SCAN": 0.58, "HISS": 0.43, "r²SCAN": 0.05}, "its_width_at_0_K_eV": {"DD-r²SCAN": 0.46}, "absorbed_light_that_frees_the_carrier_eV": {"HSE06": 2.07, "DD-r²SCAN": 2.37, "HISS": 2.33, "r²SCAN": 1.6}, "doubts_on_the_cross_section": "With the coupling at Sc_Hf–v_O(0) instead, HSE06 gives 9.2e-16 cm².", "direct_multiphonon_cross_section_at_300_K_cm²": {"HSE06": 9.9e-15, "DD-r²SCAN": 1.5e-15, "HISS": 5.6e-15, "r²SCAN": 2e-14}, "its_range_among_the_hybrids_in_decades": 0.8, "in_HSE06": {"coupling_eV_per_u½Å": 0.035, "coupling_taken_at": "Sc_Hf–v_O(-1)", "Sommerfeld_factor_at_300_K": 1.0, "coefficient_at_300_K_cm³_per_s": 8.6e-08, "cross_section_cm²": {"150 K": 1.2e-14, "450 K": 9.3e-15}, "its_activation_energy_near_300_K_eV": 0.0}}, "hole_capture": {"reaction": "Sc_Hf–v_O(-1) + h⁺ → Sc_Hf–v_O(0)", "centre": "attractive", "energy_released_eV": {"HSE06": 4.47, "DD-r²SCAN": 4.9, "HISS": 5.16, "r²SCAN": 3.69}, "barrier_on_the_curves_eV": {"HSE06": "over 2.5", "DD-r²SCAN": "over 2.5", "HISS": "over 2.5"}, "Marcus's_barrier_eV": {"HSE06": "over 2.5", "DD-r²SCAN": "over 2.5", "HISS": "over 2.5", "r²SCAN": "over 2.5"}, "emitted_light_eV": {"HSE06": 3.55, "DD-r²SCAN": 3.96, "HISS": 4.16, "r²SCAN": 2.87}, "its_width_at_0_K_eV": {"HSE06": 0.5, "DD-r²SCAN": 0.5, "HISS": 0.51, "r²SCAN": 0.48}, "absorbed_light_that_frees_the_carrier_eV": {"HSE06": 5.31, "DD-r²SCAN": 5.75, "HISS": 6.07, "r²SCAN": 4.41}, "doubts_on_the_cross_section": "In HSE06 the capture releases over three times its relaxation energy, where one vibration gives far too little, and other routes usually take over. The coupling along the line is very weak, as it is where symmetry forbids it, so other vibrations, or a band just past the edge, may carry the capture. An attractive centre often captures much faster through its hydrogen-like states.", "direct_multiphonon_cross_section_at_300_K_cm²": {"HSE06": "under 1e-24", "DD-r²SCAN": "under 1e-24", "HISS": "under 1e-24", "r²SCAN": "under 1e-24"}, "in_HSE06": {"coupling_eV_per_u½Å": 0.0022, "coupling_taken_at": "Sc_Hf–v_O(0)", "Sommerfeld_factor_at_300_K": 9.0}}, "agreement_between_methods": {"the_level_lies": {"in the gap's upper half": "HSE06, DD-r²SCAN, HISS and r²SCAN"}, "the_lower_barrier_on_the_curves_is": {"the electron's": "HSE06, DD-r²SCAN, HISS and r²SCAN"}, "the_electron's_capture_is": {"inverted": "HSE06, DD-r²SCAN, HISS and r²SCAN"}, "the_hole's_capture_is": {"inverted": "HSE06, DD-r²SCAN, HISS and r²SCAN"}, "range_of_λ_among_the_hybrids_as_percent_of_its_mean": 8}, "atoms_in_HSE06": {"orbital_that_takes_the_carrier": "By Löwdin's projections at x = 0.5 and one k-point, which can make like atoms differ, it has 29% on Zr1 (mostly d), 21% on Hf1 (mostly d) and 19% on Sc1 (mostly d), and 3% on the half of the atoms that is furthest from the defect.", "bonds_and_near_distances_that_change_most_Å_from_0_to_-1": ["Zr1–Sc1 3.919 → 3.713", "Hf1–Sc1 3.978 → 3.781", "Zr1–Hf1 3.610 → 3.428", "O13–Zr1 2.203 → 2.341", "O2–Sc1 2.133 → 2.238", "Hf1–O12 2.043 → 2.121", "Zr1–O11 2.104 → 2.163", "O10–Hf1 2.225 → 2.276", "Hf2–O7 2.336 → 2.286"], "shortest_distances_between_a_vacancy's_neighbours_Å": ["Zr–Hf 3.61 → 3.43 (3.43 in the perfect crystal)", "Zr–Sc 3.92 → 3.71 (3.72 in the perfect crystal)", "Hf–Sc 3.98 → 3.78 (3.77 in the perfect crystal)"], "columns": "atom | place at x = 0, in Å from the defect's middle | move to x = 1, in Å | moments at x = 0 and 1, in μB | Bader charges likewise", "nearest_atoms": ["Sc1 | 0.48 -0.89 0.39 | -0.06 0.10 -0.04 | 0.19 0.00 | 2.09 2.04", "O1 | -0.97 -1.82 1.61 | -0.02 0.02 -0.01 | 0.00 0.00 | -1.38 -1.38", "O2 | 1.68 -2.17 1.61 | -0.01 0.01 -0.01 | 0.00 0.00 | -1.37 -1.38", "O3 | 2.06 0.27 -0.45 | 0.04 0.00 -0.01 | 0.03 0.00 | -1.40 -1.39", "O4 | 1.51 -2.20 -0.95 | -0.02 0.02 -0.01 | 0.00 0.00 | -1.39 -1.39", "O5 | 0.96 0.22 2.15 | -0.01 0.00 0.01 | 0.01 0.00 | -1.37 -1.37", "Hf1 | -2.31 1.95 0.38 | 0.08 -0.04 -0.04 | 0.19 0.00 | 2.59 2.36", "Zr1 | 0.12 1.94 -2.30 | -0.05 -0.06 0.09 | 0.27 0.00 | 2.40 2.14", "O6 | -1.16 -1.78 -0.95 | -0.03 -0.04 0.00 | 0.01 0.00 | -1.40 -1.40", "O7 | -1.18 3.12 -0.94 | 0.00 0.10 0.00 | 0.04 0.00 | -1.44 -1.42", "O8 | -3.04 0.24 -0.40 | -0.04 -0.01 0.02 | 0.02 0.00 | -1.40 -1.40", "O9 | -1.67 0.88 2.08 | -0.04 0.02 0.05 | 0.02 0.00 | -1.39 -1.39", "Hf2 | 0.41 4.25 0.33 | 0.00 0.00 -0.01 | 0.01 0.00 | 2.78 2.77", "O10 | -3.83 2.91 -0.92 | 0.02 -0.01 -0.02 | 0.00 0.00 | -1.39 -1.39", "O11 | -0.95 3.29 -3.50 | -0.01 -0.01 0.01 | 0.01 0.00 | -1.38 -1.39", "O12 | -3.61 2.92 1.61 | 0.01 -0.01 -0.01 | 0.01 0.00 | -1.37 -1.38", "O13 | 1.69 2.91 -3.50 | 0.02 0.02 0.00 | 0.01 0.00 | -1.38 -1.39"]}, "curves_in_HSE06": {"columns": "x | Q in u½Å | the cell's energy in eV above its own minimum, of Sc_Hf–v_O(0) | of Sc_Hf–v_O(-1). Brackets mark a point that the curve leaves out, as one charge's electrons are changing their state there or before it, and a dash one that wasn't obtained.", "points": ["-2.06 | -4.82 | 2.348 | –", "-1.48 | -3.46 | 1.385 | (2.654)", "-0.96 | -2.26 | 0.600 | (1.878)", "-0.47 | -1.10 | 0.141 | 1.127", "0.00 | 0.00 | 0.000 | 0.546", "0.25 | 0.59 | 0.040 | 0.312", "0.50 | 1.17 | 0.159 | 0.141", "0.75 | 1.76 | 0.358 | 0.036", "1.00 | 2.34 | 0.636 | 0.000", "1.50 | 3.51 | 1.421 | 0.146", "2.00 | 4.69 | 2.542 | 0.608", "2.51 | 5.88 | 3.990 | 1.408", "3.04 | 7.11 | 5.828 | 2.609"]}, "host_crystal": {"primitive_cell_Å": ["0.0000 5.0511 0.0000", "-0.0077 0.0000 5.0781", "5.2654 0.0000 -0.0080"], "supercell_matrix": [[-2, 1, -1], [1, -2, -1], [-1, -2, 1]], "nearest_image_Å": 12.5, "means_over_directions_in_r²SCAN": {"optical_permittivity": 4.88, "static_permittivity": 23.6, "mean_longitudinal_optical_phonon_meV": 83}, "masses_of_one_band_and_valley_in_HSE06": {"electron": {"density_of_states": 1.8, "harmonic_mean": 1.8}, "hole": {"density_of_states": 2.5, "harmonic_mean": 1.7}}}, "notes_on_the_results": {"notes_with_values_in_HSE06_unless_they_name_another_method": ["This Sc_Hf–v_O(-1) lies 0.19 eV above the lowest that was found at that charge, which lies on site 3 of O's 4 kinds (2 Hf and 2 Zr at a mean 2.19 Å in the crystal). The level between the two charges' lowest states, which needs a change of site, is at 4.28 eV from the valence band's edge."]}, "run_times": ["HSE06 relaxation and search for lower electronic states in our DFT code, 4 runs (143 atoms): 28 to 40 s each on one H100.", "HSE06 in our DFT code: both charges' relaxations, the points of both curves, and the searches for lower electronic states (143 atoms): 219 s on one H100.", "HSE06 relaxation of the perfect supercell, and band edges in the primitive cell, in our DFT code (144 atoms): 24 s on one H200.", "HSE06 electron–phonon couplings with the band edges in our DFT code (143 atoms): 138 s on one H100.", "DD-r²SCAN in our DFT code: both charges' relaxations, the points of both curves, and the searches for lower electronic states (143 atoms): 282 s on one H100.", "DD-r²SCAN relaxation of the perfect supercell, and band edges in the primitive cell, in our DFT code (144 atoms): 24 s on one H200.", "HISS in our DFT code: both charges' relaxations, the points of both curves, and the searches for lower electronic states (143 atoms): 270 s on one H100.", "HISS relaxation of the perfect supercell, and band edges in the primitive cell, in our DFT code (144 atoms): 34 s on one H200.", "r²SCAN in our DFT code: both charges' relaxations, the points of both curves, and the searches for lower electronic states (143 atoms): 1,490 s on 32 vCPUs (Intel Xeon 6975P-C).", "r²SCAN relaxation of the perfect supercell, and band edges in the primitive cell, in our DFT code (144 atoms): 17 s on 32 vCPUs (AMD EPYC)."]}